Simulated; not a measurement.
{"formula": "CdIn2GeAs4", "space_group": "I-42m", "property": "phonon spectrum", "method": {"name": "harmonic phonons by finite displacements in r²SCAN+rVV10", "program": "The DFT code for the forces and phonopy 4.13 for the interpolation, with our own scripts for the force constants and sums", "known_error": "In our tests of r²SCAN on insulators without moments, the highest optical frequency at Γ, without any longitudinal shift, was typically 1.3% from the measured one (91 crystals) and the entropy at 298 K 1.2% (62), with nine in ten within about 6 and 4%, but one soft polar mode was 30% too low."}, "notes": ["The force constants are from frozen waves at 4 distinct wavevectors, on a superlattice that is at least 12 Å across.", "The band gap in r²SCAN+rVV10 is too small for Born charges, so the LO–TO splitting is left out near Γ, and the top of each band of modes may be too low. So may the highest frequency, and any gap between the bands may be too wide or not be real.", "The sums over the modes are given whether or not the crystal survives to each temperature, and leave out anharmonicity and thermal expansion.", "An instability between the calculated wavevectors could be missed, as could a weak one to a uniform strain.", "The Debye temperature is that of a Debye spectrum with the same mean frequency, and can lie far from the usual one, which rests on the sound waves.", "The dispersion's lines are in the reciprocal axes of the conventional cell, and run from Γ up to the wave that doubles the primitive cell. A point with * is interpolated, which is least sure for the lowest branches, and can make a real mode imaginary. Without the LO–TO splitting, its longitudinal modes may be too low at ζ = 0, and any interpolated point is less sure.", "Wavevectors q are in the reciprocal axes of the conventional cell."], "caution": "Some of these results are doubtful; see the notes after them.", "values": {"has_imaginary_modes": false, "highest_frequency_cm-1": 266, "optical_frequencies_at_gamma_cm-1": [48, 48, 65, 70, 85, 85, 151, 151, 181, 183, 187, 202, 205, 205, 205, 221, 221, 236, 258, 258, 258], "frequencies_at_zone_boundary_cm-1": {"q = (1/2, 1/2, 0)": [42, 42, 43, 45, 51, 55, 76, 77, 126, 132, 158, 164, 186, 197, 198, 201, 215, 216, 218, 223, 231, 258, 261, 262], "q = (0, 0, 1)": [43, 43, 49, 49, 50, 56, 63, 63, 104, 117, 167, 167, 195, 201, 205, 205, 206, 220, 220, 221, 229, 262, 262, 265], "q = (1/2, 0, 1/2)": [48, 48, 56, 59, 61, 71, 81, 82, 109, 117, 145, 150, 184, 186, 204, 206, 208, 214, 220, 232, 233, 252, 264, 265]}, "dispersion_cm-1": {"(ζ, 0, 0)": {"ζ = 0": [0, 0, 0, 48, 48, 65, 70, 85, 85, 151, 151, 181, 183, 187, 202, 205, 205, 205, 221, 221, 236, 257, 257, 258], "ζ = 1/4*": [31, 36, 50, 54, 54, 62, 70, 82, 86, 143, 146, 172, 184, 189, 202, 202, 207, 207, 221, 227, 236, 254, 260, 261], "ζ = 1/2*": [47, 51, 54, 56, 62, 73, 79, 80, 104, 127, 137, 155, 179, 190, 205, 207, 211, 211, 221, 231, 233, 253, 264, 265], "ζ = 3/4*": [49, 50, 51, 56, 59, 63, 65, 72, 108, 123, 147, 160, 187, 194, 205, 206, 218, 218, 221, 225, 228, 258, 264, 264], "ζ = 1": [43, 43, 49, 49, 50, 56, 63, 63, 104, 117, 167, 167, 195, 201, 205, 205, 206, 220, 220, 221, 229, 262, 262, 265]}, "(ζ, ζ, 0)": {"ζ = 0": [0, 0, 0, 48, 48, 65, 70, 85, 85, 151, 151, 181, 183, 187, 202, 205, 205, 205, 221, 221, 236, 257, 257, 258], "ζ = 1/8*": [24, 24, 40, 47, 53, 63, 69, 82, 86, 146, 151, 177, 184, 188, 199, 203, 205, 207, 221, 224, 236, 256, 258, 260], "ζ = 1/4*": [41, 45, 46, 51, 58, 72, 73, 75, 86, 140, 152, 169, 182, 191, 198, 205, 207, 210, 220, 229, 233, 256, 260, 262], "ζ = 3/8*": [42, 45, 48, 53, 53, 58, 70, 80, 107, 140, 156, 164, 183, 195, 200, 202, 210, 215, 219, 228, 231, 258, 261, 262], "ζ = 1/2": [42, 42, 43, 45, 51, 55, 76, 77, 126, 132, 158, 164, 186, 197, 198, 201, 215, 216, 218, 223, 231, 258, 261, 262]}, "(0, 0, ζ)": {"ζ = 0": [0, 0, 0, 48, 48, 65, 70, 85, 85, 151, 151, 181, 183, 187, 202, 205, 205, 205, 221, 221, 236, 257, 257, 258], "ζ = 1/4*": [13, 13, 27, 49, 49, 63, 69, 81, 81, 154, 154, 172, 185, 189, 202, 205, 205, 211, 221, 221, 235, 258, 258, 259], "ζ = 1/2*": [27, 27, 49, 49, 52, 58, 68, 73, 73, 155, 161, 161, 188, 195, 203, 205, 205, 220, 220, 221, 231, 260, 260, 261], "ζ = 3/4*": [39, 39, 48, 48, 52, 57, 67, 67, 85, 135, 165, 165, 192, 202, 202, 205, 205, 220, 220, 225, 227, 261, 261, 264], "ζ = 1": [43, 43, 49, 49, 50, 56, 63, 63, 104, 117, 167, 167, 195, 201, 205, 205, 206, 220, 220, 221, 229, 262, 262, 265]}}, "density_of_states": {"bin_width_cm-1": 20, "percent_of_modes": [0, 2, 19, 12, 3, 2, 4, 8, 2, 9, 16, 12, 5, 8]}, "mean_frequency_cm-1": 153, "mean_frequency_by_element_cm-1": {"Cd": 99, "In": 121, "Ge": 187, "As": 174}, "debye_temperature_of_the_mean_frequency_K": 294, "widest_gap_cm-1": 16, "branch_groups": [{"branches": 21, "range_cm-1": [0, 236], "kinetic_energy_percent": {"As": 50, "In": 28, "Cd": 14}}, {"branches": 3, "range_cm-1": [252, 266], "kinetic_energy_percent": {"Ge": 52, "As": 47}}], "zero_point_energy_meV_per_atom": 28.5, "vibrational_free_energy_meV_per_atom": {"50 K": 27, "100 K": 22, "200 K": -1, "298 K": -35, "600 K": -181, "1000 K": -436}, "vibrational_entropy_J_per_K_mol_atoms": {"50 K": 5.9, "100 K": 14.7, "200 K": 28.4, "298 K": 37.5, "600 K": 54.5, "1000 K": 67.1}, "isochoric_heat_capacity_J_per_K_mol_atoms": {"50 K": 8.9, "100 K": 16.6, "200 K": 22.1, "298 K": 23.6, "600 K": 24.6, "1000 K": 24.8}, "isochoric_specific_heat_at_298_K_J_per_g_K": 0.264, "mean_on_site_force_constant_N_per_m": {"Cd": 88, "In": 133, "Ge": 179, "As": 155}, "rms_displacement_along_one_axis_at_298_K_Å": {"Cd": 0.128, "In": 0.111, "Ge": 0.095, "As": 0.102}, "rms_displacement_along_one_axis_at_0_K_Å": {"Cd": 0.046, "In": 0.042, "Ge": 0.042, "As": 0.043}, "rms_displacement_by_axis_at_298_K_Å": {"Cd": {"c": 0.132, "perpendicular to c": 0.125}, "In": {"c": 0.111, "perpendicular to c": 0.111}, "Ge": {"c": 0.093, "perpendicular to c": 0.097}, "As": {"c": 0.104, "perpendicular to c": 0.1}}}, "structure": {"cell": {"a": 6.024, "c": 11.69}, "sites": [["Cd", "2a", 0, 0, 0], ["In", "4d", 0, 0.5, 0.25], ["Ge", "2b", 0, 0, 0.5], ["As", "8i", 0.235, 0.235, 0.3811]], "relaxed_in": "r²SCAN+rVV10", "starting_structure": "a calculated one from the Alexandria database"}, "ground_state": {"method": "r²SCAN+rVV10", "program": "dft", "energy_above_hull_meV_per_atom": 6, "magnetic_order": "none"}, "notes_on_the_results": {"notes": ["With so small a gap the electrons are smeared by 0.15 eV, as a metal's are, which can put some of them across it.", "The zone's boundary is listed only where a wave doubles the cell. The softest mode there has 39% of its kinetic energy on In, 35% on As and 23% on Cd.", "The remaining notes are on the crystal's structure and ground state.", "In r²SCAN+rVV10, a gap as narrow as this crystal's is often half the real one, or less."]}, "run_times": {"this_property": ["r²SCAN+rVV10 single point (8 atoms, 8×8×8 k-mesh): 33 s on 4 vCPUs (AMD EPYC).", "r²SCAN+rVV10 single point, 34 runs: from 20 s (8 atoms, 8×8×8 k-mesh) to 1.9 min (16 atoms, 256 k-points) on 16 vCPUs, summing to 33 min.", "phonopy, phonon spectrum and thermal properties from given force constants (8 atoms): 2 s on 4 vCPUs (AMD EPYC).", "phonopy, phonon density of states from given force constants (8 atoms): 2 s on 4 vCPUs (AMD EPYC).", "phonopy, phonon dispersion from given force constants (8 atoms): 2 s on 4 vCPUs (AMD EPYC).", "Together these used 8.7 vCPU-hours."]}}